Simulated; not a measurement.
{"formula": "AlBO3", "space_group": "Pnma", "property": "Bader charges", "method": {"name": "r²SCAN, with Bader's analysis of the density", "program": "our DFT code", "known_error": "In our tests on over 100 crystals, our DFT code's and VASP's mean charges of an element differed by 0.01 e in the median, and by about 0.3 e at most, in perchlorates, where our DFT code's match a calculation with all the electrons."}, "notes": ["A Bader charge is not an oxidation state: in a salt it's usually smaller, and in an alloy it also counts how the atoms share the space.", "Our own script averages the atoms' charges, and gives any maximum of the density on a bond between two like atoms of a non-metal or metalloid to those atoms.", "The remaining notes are on the crystal's structure and ground state.", "The gap in r²SCAN is typically 20 to 30% too narrow, by our tests."], "caution": "The crystal's structure or ground state is in some doubt; see the notes after the results.", "structure": {"cell": {"a": 5.346, "b": 7.161, "c": 4.266}, "sites": [["Al", "4a", 0, 0, 0], ["B", "4c", 0.1298, 0.25, 0.4984], ["O", "4c", 0.0342, 0.25, 0.2006], ["O", "8d", 0.1885, 0.0868, 0.6552]], "relaxed_in": "r²SCAN", "starting_structure": "a calculated one from the Alexandria database"}, "values": {"mean_charges_e": {"Al": 2.61, "B": 2.44, "O": -1.68}, "mean_basin_volumes_Å3": {"Al": 3.3, "B": 1.3, "O": 12.1}}, "ground_state": {"method": "r²SCAN", "program": "our DFT code", "energy_above_hull_meV_per_atom": 49, "magnetic_order": "none"}, "notes_on_the_results": {"notes": ["The remaining notes are on the crystal's structure and ground state.", "Another structure of this formula, a measured one (COD 9011183) in space group R-3c, lies 48 meV per atom below the crystal."]}, "run_times": {"this_property": ["Our DFT code, r²SCAN single point with Bader charges (20 atoms, 240 k-points): 22 s on 4 vCPUs (AMD EPYC)."]}}